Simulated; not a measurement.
{"title": "On bare bixbyite In₂O₃(111), one In atom takes 3 Cl and then 2 CO", "sort": "ligand addition", "process": "A model of a step in thermal atomic layer etching. Materials and reagents are varied systematically, so this pair needn't be a known or workable etch.", "surface": "bare bixbyite In₂O₃(111). The reacting atom is one of the top In atoms, chosen for its low coordination. It starts with 5 O as neighbours.", "notation": "Each energy is that of its equation's right side less the left, so it's negative where energy is released. What isn't in square brackets is a gas.", "series": [{"series": "On oxides, a metal atom takes 3 Cl and then 2 CO", "what_changes": "the surface", "here": "bare bixbyite In₂O₃(111)"}, {"series": "On the (111) face of a bixbyite oxide, a metal atom takes 3 Cl and then 2 CO", "what_changes": "the compound", "here": "In₂O₃"}, {"series": "On bare bixbyite In₂O₃(111), one In atom takes 3 Cl and then 2 of a neutral base", "what_changes": "the ligand", "here": "CO"}, {"series": "On bare bixbyite In₂O₃(111), one In atom takes 3 Cl and then one CO after another", "what_changes": "their number", "here": 2}], "method": {"slab": "The slab was cut from the bulk crystal, with 3 trilayers, of which the lowest is held. Its back is bare and relaxed. For this record DFT relaxed all but the 40 held atoms of the slab's 120 (In₄₈O₇₂), in a periodic cell of 14.32 by 14.32 Å at 120° (1.78 nm²) that is 27.5 Å high.", "dft": "Plane-wave PAW DFT in our DFT code, with a cutoff of 570 eV (around which the plane waves fade out), the Γ point alone, Gaussian smearing of 0.02 eV and a dipole correction. Each gas is one molecule in a box, at the same cutoff. Structures were converged on r²SCAN+rVV10's own forces, to 0.03 eV/Å unless a doubt says otherwise, by our optimiser, in which a learned potential only chooses the next point. Each energy is then a single point with a search for lower electronic states, magnetic ones included. The values in HSE06-D3(BJ), rev-vdW-DF2, RPBE and ωB97M-V are such single points on r²SCAN+rVV10's structures, and not those methods' own minima or saddles. RPBE has no dispersion term, so can put a state that dispersion binds, as it does a large adsorbed molecule, far too high.", "search": "Each changed surface was searched with the potential PET-MAD-S 1.6, learned from r²SCAN without spin, with D3(BJ) added, in 480 to 720 relaxations from random starts, short hot dynamics, ligands placed anew, hops of anions and hops of protons. Only forms in which every ligand is whole and bonded to the reacting atom, and no other metal atom has moved by over 1.6 Å, were counted. Those counts include a deeper search, from new starts and with more moves of anions, for the surface with 3 Cl and 1 CO on its In atom and 3 H on its O atoms, the surface with 3 Cl and 2 CO on its In atom and 3 H on its O atoms and the surface without its In atom and with 3 H in its place. Some of its starts had the Cl and OH where other ligands' searches had put them. The vacancy was also searched without the limit on moves, which gained 0.1 eV at most. More starts were then made from these states' forms and their relatives' (with other ligands, or more or fewer, on this slab or a like one), and most were first relaxed and ranked with a second learned potential. Such a start led DFT to the given form of [the surface with 3 Cl and 1 CO on its In atom and 3 H on its O atoms]. This record's counts and times leave out that ranking, and the starts that weren't kept. Molecules' shapes and spins were searched with the learned potential OrbMol-v2. DFT relaxed the lowest one or few of each, and its own lowest is given. A lower form may exist.", "crystal": "The bulk crystal is In₂O₃ in the space group Ia-3, relaxed in r²SCAN+rVV10, with a 3×3×3 mesh of k-points."}, "known_errors": ["This sort of step hasn't been checked against measurements on surfaces.", "A search with twice the effort and another seed led DFT to a form of one of the changed surfaces over 0.1 eV lower in 11 of 46 repeated cases (by up to 1.33 eV). Those repeats were made without any deeper search. On halides, slabs with 1.5 to 2.1 times the atoms changed 12 cases' energies by 0.076 eV on average (2.1% of their mean size), and by at most 0.22. VASP, on the same structures and where it found the same total moments, changed 26 cases' energies by 0.035 eV on average (1.3% of their mean size), and by at most 0.18. A finer k-mesh changed 24 cases' energies by 0.007 eV on average (0.2% of their mean size), and by at most 0.08.", "With two or more ligands on the atom, one search alone can miss a far lower form. ", "Molecules and crystals passed our check of the changes between like cases, against measured or tabulated enthalpies, which include the vibrations that these energies lack. r²SCAN+rVV10's mean errors, with their shares of the enthalpies' mean size, were 0.17 eV (5%) for 19 sublimations of halides, 0.10 eV (9%) for 13 gaseous dimers and adducts, 0.31 eV (33%) for 9 gas reactions that each exchange two to four F for Cl (half of it from InF₃ alone) and 0.33 eV (35%) for 4 reactions that form gaseous acetylacetonates. In the first two groups its values mostly lie above the enthalpies. On r²SCAN+rVV10's structures the four shares were 4, 8, 50 and 52% in HSE06-D3(BJ); 11, 10, 39 and 46% in rev-vdW-DF2; 43, 42, 41 and 53% in RPBE; 4, 5, 35 and 24% in ωB97M-V.", "Energies are electronic ones, extrapolated to no smearing, with no zero-point, thermal or entropy terms and no spin–orbit coupling. They hold for this slab and coverage, and the slab's size wasn't varied for this case.", "These are differences between minima. No barrier was calculated, nor any decomposition of the ligands, and each gas is the one written molecule, though some would condense or form larger ones."], "values": [{"quantity": "energy to take up the last ligand", "definition": "[the surface with 3 Cl and 1 CO on its In atom and 3 H on its O atoms] + CO → [the surface with 3 Cl and 2 CO on its In atom and 3 H on its O atoms]", "eV": {"r²SCAN+rVV10": 0.42, "HSE06-D3(BJ)": 0.38, "rev-vdW-DF2": 0.3, "RPBE": 0.19, "ωB97M-V": 0.73}, "agreement": "The 4 methods with dispersion agree on the sign, and span 0.43 eV, or 102% of r²SCAN+rVV10's value. RPBE, without dispersion, has the same sign as r²SCAN+rVV10."}, {"quantity": "energy for the atom to leave with its ligands", "definition": "[the surface with 3 Cl and 2 CO on its In atom and 3 H on its O atoms] → [the surface without its In atom and with 3 H in its place] + InCl₃(CO)₂", "eV": {"r²SCAN+rVV10": 2.94, "HSE06-D3(BJ)": 2.88, "rev-vdW-DF2": 2.38, "RPBE": 0.75, "ωB97M-V": 2.79}, "agreement": "The 4 methods with dispersion agree on the sign, and span 0.56 eV, or 19% of r²SCAN+rVV10's value. RPBE, without dispersion, has the same sign as r²SCAN+rVV10."}, {"quantity": "energy of the whole removal from this site", "definition": "[the starting surface] + 3 HCl + 2 CO → [the surface without its In atom and with 3 H in its place] + InCl₃(CO)₂", "eV": {"r²SCAN+rVV10": -2.03, "HSE06-D3(BJ)": -2.09, "rev-vdW-DF2": -1.82, "RPBE": -1.79, "ωB97M-V": -1.95}, "agreement": "The 4 methods with dispersion agree on the sign, and span 0.27 eV, or 13% of r²SCAN+rVV10's value. RPBE, without dispersion, has the same sign as r²SCAN+rVV10."}, {"quantity": "energy of the whole removal from the bulk crystal", "definition": "[one In atom's share of the bulk crystal] + 3 HCl + 2 CO → InCl₃(CO)₂ + 1.5 H₂O", "eV": {"r²SCAN+rVV10": -0.79, "HSE06-D3(BJ)": -0.95, "rev-vdW-DF2": -0.9, "RPBE": -1.47, "ωB97M-V": -0.77}, "agreement": "The 4 methods with dispersion agree on the sign, and span 0.18 eV, or 23% of r²SCAN+rVV10's value. RPBE, without dispersion, has the same sign as r²SCAN+rVV10."}], "notes": ["In the search for the surface with 3 Cl and 1 CO on its In atom and 3 H on its O atoms, the learned potential met a form 1.51 eV below the given one, in which a ligand broke up or bonded to another atom than a metal's, and which DFT didn't calculate. That form was passed over, so the state may be metastable.", "With 3 Cl and 1 CO, 1 Cl lies under the surface, and no way there was calculated. So that state's energy isn't that of binding on top.", "With 3 Cl and 1 CO, 2 of the surface's own O have changed site. That state's energy includes this, on which the methods can differ much.", "In the search for the surface with 3 Cl and 2 CO on its In atom and 3 H on its O atoms, the learned potential met a form 1.73 eV below its own lowest, in which a ligand was no longer bonded to the reacting atom, and which DFT didn't calculate. That form was passed over, so the state may be metastable.", "With 3 Cl and 2 CO, the In atom has moved 4.7 Å from its site, and is already partly removed.", "In r²SCAN+rVV10 the last CO's uptake costs energy. Only forms that hold it on this In atom were counted, so that state may be a forced one, whose energy includes the cost of opening the site, or a lower form was missed. The bonds that tie the atom to the surface fall from 3 to 1."], "states": {"about": "All of these are r²SCAN+rVV10's, unless a key names another method. An atom's number is its place in the cell, and a bonded neighbour is any atom within about 1.3 times the sum of the covalent radii. A slab's gap and edges are those of the whole thin slab at its k-points, surface states and underside included, so they aren't the material's own. Where a molecule has no bound empty level, its LUMO is a state of its box. The dipole is the whole cell's, and is positive where its positive end is on top. Numbers differ from state to state. Positions are those of the reacting atom, its ligands and their bonded neighbours, or of the atoms around a vacancy, with the vacuum along +z.", "each": [{"state": "the starting surface", "formula": "In₄₈O₇₂", "bonded_neighbours_Å": {"In107": "O116 2.10, O78 2.13, O109 2.13, O110 2.15, O89 2.30"}, "bonds_that_tie_it_to_the_surface_Å": {"In107": [2.1, 2.13, 2.13, 2.15, 2.3]}, "bader_charges_e": {"In107": 1.91}, "gap_eV": {"r²SCAN+rVV10": 1.42, "HSE06-D3(BJ)": 2.39}, "band_edges_from_the_vacuum_eV": {"r²SCAN+rVV10": {"highest_filled": -6.51, "lowest_empty": -5.09}, "HSE06-D3(BJ)": {"highest_filled": -7.19, "lowest_empty": -4.8}}, "dipole_e_Å": 0.0, "positions_Å": "O78 5.51 3.12 10.99; O89 3.23 4.23 12.35; In107 5.17 3.21 13.09; O109 6.97 2.15 13.48; O110 5.53 5.29 13.48; O116 3.66 1.83 13.58"}, {"state": "the surface with 3 Cl and 1 CO on its In atom and 3 H on its O atoms", "formula": "In₄₈CH₃O₇₃Cl₃", "other_starts_relaxed_by_dft_lie_higher_by_eV": [0.91, 0.91, 1.06, 1.11, 1.11, 1.12, 1.27], "bonded_neighbours_Å": {"In107": "O116 2.05, O110 2.06, O89 2.24, C127 2.52, Cl126 2.57, Cl124 2.82, Cl125 2.96", "H121": "O78 0.96", "H122": "O109 0.96", "H123": "O120 0.96"}, "bonds_that_tie_it_to_the_surface_Å": {"In107": [2.05, 2.06, 2.24]}, "ligands'_bonds_to_metal_atoms_Å": ["Cl: Cl124–In99 2.88, Cl124–In106 2.66, Cl124–In107 2.82", "Cl: Cl125–In102 2.71, Cl125–In105 2.83, Cl125–In107 2.96", "Cl: Cl126–In55 2.62, Cl126–In60 2.63, Cl126–In107 2.57", "CO: C127–In107 2.52"], "rise_from_its_starting_place_Å": 0.7, "bader_charges_e": {"In107": 1.87, "Cl124": -0.67, "Cl125": -0.68, "Cl126": -0.69, "C127": 1.2, "sum over the ligands": -2.01}, "gap_eV": {"r²SCAN+rVV10": 1.44, "HSE06-D3(BJ)": 2.41}, "dipole_e_Å": 0.23}, {"state": "the surface with 3 Cl and 2 CO on its In atom and 3 H on its O atoms", "formula": "In₄₈C₂H₃O₇₄Cl₃", "other_starts_relaxed_by_dft_lie_higher_by_eV": [0.45, 0.55, 0.76, 0.78], "bonded_neighbours_Å": {"In107": "O113 2.10, Cl130 2.34, Cl124 2.54, Cl123 2.59, C128 2.51, C126 2.56", "H121": "O109 0.99", "H122": "O110 0.97", "H125": "O116 0.97"}, "bonds_that_tie_it_to_the_surface_Å": {"In107": [2.1]}, "ligands'_bonds_to_metal_atoms_Å": ["Cl: Cl123–In99 2.57, Cl123–In107 2.59", "Cl: Cl124–In96 2.59, Cl124–In107 2.54", "CO: C126–In107 2.56", "CO: C128–In107 2.51", "Cl: Cl130–In107 2.34"], "rise_from_its_starting_place_Å": 2.52, "bader_charges_e": {"In107": 1.78, "Cl123": -0.64, "Cl124": -0.64, "C126": 1.19, "C128": 1.15, "Cl130": -0.57, "sum over the ligands": -1.84}, "gap_eV": {"r²SCAN+rVV10": 1.52, "HSE06-D3(BJ)": 2.5}, "band_edges_from_the_vacuum_eV": {"r²SCAN+rVV10": {"highest_filled": -6.92, "lowest_empty": -5.4}, "HSE06-D3(BJ)": {"highest_filled": -7.62, "lowest_empty": -5.12}}, "dipole_e_Å": -0.39, "positions_Å": "In96 5.37 -2.80 12.68; In99 7.22 0.02 12.86; In107 5.33 -0.79 15.61; O109 6.99 2.18 13.27; O110 5.51 5.58 13.57; O113 5.25 -0.67 13.51; O116 3.47 1.71 13.80; H121 6.46 2.56 12.52; H122 5.48 4.64 13.34; Cl123 7.88 -0.42 15.30; Cl124 5.05 -3.28 15.20; H125 4.20 2.25 13.45; C126 5.38 1.76 15.78; O127 5.42 2.84 16.09; C128 2.87 -0.36 15.88; O129 2.04 0.02 16.54; Cl130 5.34 -0.72 17.95"}, {"state": "CO", "formula": "CO", "bader_charges_e": {"C1": 1.21}}, {"state": "the surface without its In atom and with 3 H in its place", "formula": "In₄₇H₃O₇₂", "other_starts_relaxed_by_dft_lie_higher_by_eV": [0.07, 0.17], "bonded_neighbours_Å": {"H120": "O108 1.00", "H121": "O109 0.97", "H122": "O115 0.96", "O108": "H120 1.00, In106 2.19, In99 2.20", "O78": "In60 2.15, In55 2.18, In63 2.21", "O89": "In102 2.10, In105 2.11, In63 2.19", "O109": "H121 0.97, In104 2.14, In102 2.18", "O115": "H122 0.96, In93 2.16, In105 2.16"}, "gap_eV": {"r²SCAN+rVV10": 1.46, "HSE06-D3(BJ)": 2.44}, "dipole_e_Å": 0.03, "positions_Å": "O78 5.58 3.09 11.04; O89 3.15 4.25 12.43; O108 6.95 2.18 13.29; O109 5.50 5.57 13.58; O115 3.37 1.67 13.91; H120 6.40 2.57 12.55; H121 5.46 4.63 13.36; H122 4.22 2.13 13.91"}, {"state": "InCl₃(CO)₂", "formula": "InC₂O₂Cl₃", "bonded_neighbours_Å": {"In1": "Cl3 2.33, Cl4 2.33, Cl2 2.33, C7 2.61, C5 2.61"}, "bader_charges_e": {"In1": 1.69, "Cl2": -0.59, "Cl3": -0.59, "Cl4": -0.59, "C5": 1.2, "C7": 1.2}, "homo_lumo_gap_eV": {"r²SCAN+rVV10": 4.85, "HSE06-D3(BJ)": 6.07}, "positions_Å": "In1 8.48 9.00 9.01; Cl2 9.46 7.60 7.43; Cl3 6.18 8.96 9.34; Cl4 9.81 10.45 10.26; C5 8.19 10.85 7.18; O6 8.08 11.64 6.39; C7 8.79 7.15 10.83; O8 8.94 6.36 11.60"}, {"state": "HCl", "formula": "HCl", "bonded_neighbours_Å": {"H1": "Cl2 1.28"}, "bader_charges_e": {"H1": 0.29, "Cl2": -0.29}}, {"state": "H₂O", "formula": "H₂O", "bonded_neighbours_Å": {"H1": "O2 0.96"}, "bader_charges_e": {"H1": 0.57, "O2": -1.14}}]}, "run_times": ["r²SCAN+rVV10 relaxation in our DFT code, with the learned potential PET-MAD choosing the steps, 20 runs (120 to 130 atoms): 43 to 216 s each on 16 vCPUs (AMD EPYC, AMD EPYC 9755, Intel Xeon, Intel Xeon 6975P-C, Intel Xeon Platinum 8488C).", "r²SCAN+rVV10 single point in our DFT code, with a search for lower electronic states, 20 runs (120 to 130 atoms): 70 to 210 s each on 16 vCPUs (AMD EPYC, AMD EPYC 9755, Intel Xeon, Intel Xeon 6975P-C).", "search for low forms with the learned potential PET-MAD and D3(BJ), 25 runs (122 to 150 atoms): 722 to 8,213 s each on 16 vCPUs (AMD EPYC, Intel Xeon).", "search for low forms with the learned potential PET-MAD and D3(BJ), 2 runs (120 to 122 atoms): 1,525 to 2,192 s each on 32 vCPUs (AMD EPYC).", "rev-vdW-DF2 single point in our DFT code, with a search for lower electronic states, 5 runs (120 to 130 atoms): 56 to 154 s each on 16 vCPUs (AMD EPYC, AMD EPYC 9755).", "RPBE single point in our DFT code, with a search for lower electronic states, 5 runs (120 to 130 atoms): 35 to 202 s each on 16 vCPUs (AMD EPYC, AMD EPYC 9755, Intel Xeon Platinum 8259CL).", "HSE06-D3(BJ) single point in our DFT code, with a search for lower electronic states, 4 runs (120 to 130 atoms): 15 to 23 s each on one H100.", "ωB97M-V single point in our DFT code, with a search for lower electronic states, 2 runs (120 to 122 atoms): 31 to 50 s each on one H200.", "ωB97M-V single point in our DFT code, with a search for lower electronic states, 3 runs (122 to 130 atoms): 39 to 46 s each on one H100.", "search for a molecule's low forms with the learned potential OrbMol-v2, 4 runs (2 to 8 atoms): 7 to 18 s each on 8 vCPUs (AMD EPYC).", "r²SCAN+rVV10 relaxation of a molecule in our DFT code, with the learned potential OrbMol-v2 choosing the steps, 4 runs (2 to 8 atoms): 11 to 40 s each on 16 vCPUs (AMD EPYC).", "r²SCAN+rVV10 single point of a molecule in our DFT code, with a search for lower electronic states, 4 runs (2 to 8 atoms): 32 to 89 s each on 8 vCPUs (AMD EPYC).", "rev-vdW-DF2 single point of a molecule in our DFT code, with a search for lower electronic states, 4 runs (2 to 8 atoms): 18 to 54 s each on 8 vCPUs (AMD EPYC).", "RPBE single point of a molecule in our DFT code, with a search for lower electronic states, 4 runs (2 to 8 atoms): 9 to 40 s each on 8 vCPUs (AMD EPYC).", "HSE06-D3(BJ) single point of a molecule in our DFT code, with a search for lower electronic states, 3 runs (2 to 3 atoms): 17 to 20 s each on 8 vCPUs (AMD EPYC).", "ωB97M-V single point of a molecule in our DFT code, with a search for lower electronic states, 3 runs (2 to 3 atoms): 60 to 92 s each on 8 vCPUs (AMD EPYC).", "HSE06-D3(BJ) single point in our DFT code, with a search for lower electronic states (122 atoms): 17 s on one H200.", "HSE06-D3(BJ) single point of a molecule in our DFT code, with a search for lower electronic states (8 atoms): 16 s on one H200.", "ωB97M-V single point of a molecule in our DFT code, with a search for lower electronic states (8 atoms): 19 s on one H200.", "r²SCAN+rVV10 single point of the bulk crystal in our DFT code, with a search for lower electronic states (40 atoms): 20 s on 16 vCPUs (AMD EPYC).", "rev-vdW-DF2 single point of the bulk crystal in our DFT code, with a search for lower electronic states (40 atoms): 20 s on 16 vCPUs (Intel Xeon).", "RPBE single point of the bulk crystal in our DFT code, with a search for lower electronic states (40 atoms): 14 s on 16 vCPUs (Intel Xeon).", "HSE06-D3(BJ) single point of the bulk crystal in our DFT code, with a search for lower electronic states (40 atoms): 23 s on one H100.", "ωB97M-V single point of the bulk crystal in our DFT code, with a search for lower electronic states (40 atoms): 45 s on one H200."]}